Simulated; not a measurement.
{"formula": "C11H12N6O3", "space_group": "Cc", "property": "spin–orbit splittings at the band edges", "method": {"name": "r²SCAN with spin–orbit coupling", "program": "dft", "known_error": "In our tests on 11 semiconductors with no atom heavier than tellurium, r²SCAN's split-off energies were typically 5% under the measured ones (in Carrier and Wei, arXiv:cond-mat/0403409), while its gaps are usually too narrow, and its spin splittings have had only one test against measurement (Sakano et al., arXiv:1205.3005)."}, "notes": ["The bands, and so the gap, were made self-consistent with spin–orbit coupling, with no atom moved.", "Coordinates of k are in the reciprocal axes of the conventional cell.", "The remaining notes are on the crystal's structure and ground state.", "In a crystal of molecules, the gap in r²SCAN+rVV10 was typically 35 to 45% narrower than by G₀W₀ in our tests."], "structure": {"cell": {"a": 11.201, "b": 12.982, "c": 8.484, "beta": 109.35}, "sites": [["C", "4a", 0, 0.0004, 0], ["C", "4a", 0.0121, 0.3589, 0.7974], ["C", "4a", 0.0188, 0.4655, 0.7843], ["C", "4a", 0.1763, 0.0381, 0.7569], ["C", "4a", 0.3009, 0.4479, 0.7256], ["C", "4a", 0.3177, 0.4491, 0.2746], ["C", "4a", 0.3482, 0.0438, 0.0272], ["C", "4a", 0.3881, 0.3768, 0.8179], ["C", "4a", 0.4186, 0.4213, 0.4135], ["C", "4a", 0.4228, 0.1931, 0.1697], ["C", "4a", 0.4366, 0.016, 0.6477], ["H", "4a", 0.0738, 0.3174, 0.9043], ["H", "4a", 0.0867, 0.4897, 0.3802], ["H", "4a", 0.1087, 0.1664, 0.6281], ["H", "4a", 0.1106, 0.1051, 0.1692], ["H", "4a", 0.2291, 0.18, 0.8349], ["H", "4a", 0.2228, 0.422, 0.6191], ["H", "4a", 0.2611, 0.0859, 0.3984], ["H", "4a", 0.2514, 0.3908, 0.2055], ["H", "4a", 0.3818, 0.296, 0.7828], ["H", "4a", 0.4145, 0.2762, 0.1716], ["H", "4a", 0.4397, 0.0991, 0.6358], ["H", "4a", 0.4325, 0.3425, 0.4581], ["O", "4a", 0.0925, 0.316, 0.4258], ["O", "4a", 0.1008, 0.2374, 0.2039], ["O", "4a", 0.2518, 0.2166, 0.442], ["N", "4a", 0.1001, 0.0271, 0.1432], ["N", "4a", 0.1479, 0.2573, 0.3583], ["N", "4a", 0.1691, 0.1386, 0.7382], ["N", "4a", 0.2607, 0.0064, 0.3923], ["N", "4a", 0.3419, 0.1461, 0.0371], ["N", "4a", 0.4864, 0.4021, 0.9527]], "relaxed_in": "r²SCAN+rVV10", "starting_structure": "a measured one from the Crystallography Open Database"}, "values": {"r²SCAN_gap_without_the_coupling_eV": 3.4, "r²SCAN_gap_with_the_coupling_eV": 3.4, "valence_top_at": "near k = (0.42, 0, 0)", "conduction_bottom_at": "zone-boundary point k = (0, 1, 0)", "valence_spin_splitting_meV": 0, "conduction_spin_splitting_meV": 0, "conduction_spin_splitting_coefficient_α_eV_Å": "under 0.05"}, "ground_state": {"method": "r²SCAN+rVV10", "program": "dft", "energy_above_hull_meV_per_atom": 293, "magnetic_order": "none"}, "notes_on_the_results": {"notes": ["Without the coupling, neither edge is a threefold level that lies clear of the other bands, so no split-off energy is given.", "Spins at the valence edge: the band's two branches lie within 1 meV of each other. The edge is a valley away from the k-points at which time reversal makes them meet, so it has no linear coefficient.", "Spins at the conduction edge: the band's two branches lie within 1 meV of each other. Near the zone-boundary point k = (0, 1, 0) they have no splitting that is linear in k, or one with a coefficient under 0.05 eV Å.", "The remaining notes are on the crystal's structure and ground state.", "Its volume ends 6% smaller than in the measured structure from which it began. The calculation leaves out thermal and zero-point expansion."]}, "run_times": {"this_property": ["r²SCAN single point, 2 runs (64 atoms): 16 s (18 k-points) and 42 s (80 k-points) on 16 vCPUs (Intel Xeon).", "r²SCAN single point with band energies, 3 runs (64 atoms, 18 k-points): from 11 s (bands at 15 k-points) to 38 s (bands at 52 k-points) on 16 vCPUs, summing to 75 s.", "r²SCAN+SOC single point with band energies (64 atoms, 18 k-points, with a search for the band edges over many further k-points): 2.8 min on 16 vCPUs (Intel Xeon).", "Together these used 81 vCPU-minutes."]}}